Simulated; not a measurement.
{"series": "on several surfaces: SiCl₄ dissociates at its bond to Cl", "what_changes": "the surface", "about": "These values are gathered from the members' own records, and the series may have further members that aren't given here. A pair of members is compared in the methods that have both. The methods disagree on it if two put it in opposite orders, each by more than any stated margin, and it's otherwise too close to tell if one is within that margin. Signs are counted likewise. A percentage is null where the mean size is within the margin. Agreement between methods doesn't show that they're right.", "quantities": [{"quantity": "the barrier from the lowest earlier minimum on the surface to the saddle, in eV", "methods_and_checks": [{"for": ["bare Al(111)", "bare Cu(111)", "bare Ir(111)", "bare Mo(110)", "bare Pt(111)", "bare Rh(111)", "bare Ru(0001)", "bare Ta(110)", "bare TiN(100)", "bare W(110)", "bare cubic TaN(100), distorted"], "about": "Plane-wave PAW DFT on slabs in the DFT code, with no zero-point terms. A learned potential proposed the structures, r²SCAN+rVV10 converged them, and any other method is a single point on those. This sort of step missed our check against measurements. Against 10 barriers from the gas to the dissociation of H₂, CH₄ and NH₃ on elemental metals, derived from experiments, r²SCAN+rVV10 was off by 0.34 eV on average (55% of their mean size), and too low in 9. Of 24 differences over 0.3 eV between those cases, r²SCAN+rVV10 had the right sign in 24, and was off by 0.26 eV (35%) on average. Most of the references are for a rigid face, where ours relaxes. That of H₂ on Ru is on the way in from the gas, where ours is a later saddle. No precursor was checked. RPBE has no dispersion term, so can put a state that dispersion binds, as it does a large adsorbed molecule, far too high. The methods' agreement is therefore also counted without it."}, {"for": ["bare Co(0001)"], "about": "Plane-wave PAW DFT on slabs in the DFT code, with no zero-point terms. A learned potential proposed the structures, r²SCAN+rVV10 converged them, and any other method is a single point on those. This sort of step missed our check against measurements. Against 10 barriers from the gas to the dissociation of H₂, CH₄ and NH₃ on elemental metals, derived from experiments, r²SCAN+rVV10 was off by 0.34 eV on average (55% of their mean size), and too low in 9. Of 24 differences over 0.3 eV between those cases, r²SCAN+rVV10 had the right sign in 24, and was off by 0.26 eV (35%) on average. Most of the references are for a rigid face, where ours relaxes. That of H₂ on Ru is on the way in from the gas, where ours is a later saddle. No precursor was checked. The methods' agreement is therefore also counted without them."}, {"for": ["bare Ge(100), with buckled dimers (p(2×2))", "bare monoclinic HfO₂(-111)"], "about": "Plane-wave PAW DFT on slabs in the DFT code, with no zero-point terms. A learned potential proposed the structures, r²SCAN+rVV10 converged them, and any other method is a single point on those. This sort of step missed our check against measurements. Against 2 measured activation energies of water's and methanol's sticking on Si(001), with zero-point terms added, r²SCAN+rVV10 was off by 0.45 eV on average (123% of their mean size), and too low in each. On the same structures the error was 0.27 eV (74%) in HSE06-D3(BJ), 0.33 eV (92%) in rev-vdW-DF2, 0.15 eV (40%) in RPBE. An apparent activation energy of sticking is only a rough measure of the saddle's energy from the gas. No precursor was checked. RPBE has no dispersion term, so can put a state that dispersion binds, as it does a large adsorbed molecule, far too high. The methods' agreement is therefore also counted without it."}], "members": [{"member": "bare Al(111)", "r²SCAN+rVV10": 0.92, "rev-vdW-DF2": 0.69, "RPBE": 1.06}, {"member": "bare Co(0001)", "note": "Its own record lists a doubt.", "r²SCAN+rVV10": 0.44, "rev-vdW-DF2": 0.47, "RPBE": 0.99}, {"member": "bare Cu(111)", "r²SCAN+rVV10": 0.78, "rev-vdW-DF2": 0.82, "RPBE": 1.37}, {"member": "bare Ge(100), with buckled dimers (p(2×2))", "r²SCAN+rVV10": 0.43, "HSE06-D3(BJ)": 0.44, "rev-vdW-DF2": 0.41, "RPBE": 0.61}, {"member": "bare Ir(111)", "r²SCAN+rVV10": 0.01, "rev-vdW-DF2": 0.01, "RPBE": 0.01}, {"member": "bare Mo(110)", "note": "Its own record lists a doubt.", "r²SCAN+rVV10": 0.06, "rev-vdW-DF2": 0.05, "RPBE": 0.12}, {"member": "bare Pt(111)", "note": "Its own record lists a doubt.", "r²SCAN+rVV10": 0.02, "rev-vdW-DF2": 0.02, "RPBE": -0.01}, {"member": "bare Rh(111)", "note": "Its own record lists a doubt.", "r²SCAN+rVV10": 0.29, "rev-vdW-DF2": 0.3, "RPBE": 0.57}, {"member": "bare Ru(0001)", "note": "Its own record lists a doubt.", "r²SCAN+rVV10": 0.24, "rev-vdW-DF2": 0.22, "RPBE": 0.35}, {"member": "bare Ta(110)", "note": "Its own record lists a doubt.", "r²SCAN+rVV10": 0.11, "rev-vdW-DF2": 0.07, "RPBE": 0.03}, {"member": "bare TiN(100)", "r²SCAN+rVV10": 0.25, "rev-vdW-DF2": 0.14, "RPBE": 0.14}, {"member": "bare W(110)", "note": "A path with no barrier was found."}, {"member": "bare cubic TaN(100), distorted", "note": "No path was found."}, {"member": "bare monoclinic HfO₂(-111)", "note": "No saddle was found, and the barrier is unknown."}], "agreement": {"margin": 0.03, "rev-vdW-DF2 against r²SCAN+rVV10": {"on_each_member's_sign": {"agree": 9, "disagree": 0, "too_close_to_tell": 2}, "on_each_pair's_order": {"agree": 49, "disagree": 1, "too_close_to_tell": 5}, "mean_difference": -0.0318, "mean_absolute_difference_as_percent_of_the_mean_size": 14.4, "mean_absolute_difference_in_changes_between_members_as_percent_of_their_mean_size": 22.5}, "RPBE against r²SCAN+rVV10": {"on_each_member's_sign": {"agree": 8, "disagree": 0, "too_close_to_tell": 3}, "on_each_pair's_order": {"agree": 48, "disagree": 2, "too_close_to_tell": 5}, "mean_difference": 0.154, "mean_absolute_difference_as_percent_of_the_mean_size": 60.0, "mean_absolute_difference_in_changes_between_members_as_percent_of_their_mean_size": 78.5}}}, {"quantity": "the largest rise on the whole way from the reactants to the products, any desorption included, in eV", "methods_and_checks": [{"for": ["bare Al(111)", "bare Cu(111)", "bare Ir(111)", "bare Mo(110)", "bare Pt(111)", "bare Rh(111)", "bare Ru(0001)", "bare Ta(110)", "bare TiN(100)", "bare W(110)", "bare cubic TaN(100), distorted"], "about": "Plane-wave PAW DFT on slabs in the DFT code, with no zero-point terms. A learned potential proposed the structures, r²SCAN+rVV10 converged them, and any other method is a single point on those. This sort of step missed our check against measurements. Against 10 barriers from the gas to the dissociation of H₂, CH₄ and NH₃ on elemental metals, derived from experiments, r²SCAN+rVV10 was off by 0.34 eV on average (55% of their mean size), and too low in 9. Of 24 differences over 0.3 eV between those cases, r²SCAN+rVV10 had the right sign in 24, and was off by 0.26 eV (35%) on average. Most of the references are for a rigid face, where ours relaxes. That of H₂ on Ru is on the way in from the gas, where ours is a later saddle. No precursor was checked. RPBE has no dispersion term, so can put a state that dispersion binds, as it does a large adsorbed molecule, far too high. The methods' agreement is therefore also counted without it."}, {"for": ["bare Co(0001)"], "about": "Plane-wave PAW DFT on slabs in the DFT code, with no zero-point terms. A learned potential proposed the structures, r²SCAN+rVV10 converged them, and any other method is a single point on those. This sort of step missed our check against measurements. Against 10 barriers from the gas to the dissociation of H₂, CH₄ and NH₃ on elemental metals, derived from experiments, r²SCAN+rVV10 was off by 0.34 eV on average (55% of their mean size), and too low in 9. Of 24 differences over 0.3 eV between those cases, r²SCAN+rVV10 had the right sign in 24, and was off by 0.26 eV (35%) on average. Most of the references are for a rigid face, where ours relaxes. That of H₂ on Ru is on the way in from the gas, where ours is a later saddle. No precursor was checked. The methods' agreement is therefore also counted without them."}, {"for": ["bare Ge(100), with buckled dimers (p(2×2))", "bare monoclinic HfO₂(-111)"], "about": "Plane-wave PAW DFT on slabs in the DFT code, with no zero-point terms. A learned potential proposed the structures, r²SCAN+rVV10 converged them, and any other method is a single point on those. This sort of step missed our check against measurements. Against 2 measured activation energies of water's and methanol's sticking on Si(001), with zero-point terms added, r²SCAN+rVV10 was off by 0.45 eV on average (123% of their mean size), and too low in each. On the same structures the error was 0.27 eV (74%) in HSE06-D3(BJ), 0.33 eV (92%) in rev-vdW-DF2, 0.15 eV (40%) in RPBE. An apparent activation energy of sticking is only a rough measure of the saddle's energy from the gas. No precursor was checked. RPBE has no dispersion term, so can put a state that dispersion binds, as it does a large adsorbed molecule, far too high. The methods' agreement is therefore also counted without it."}], "members": [{"member": "bare Al(111)", "r²SCAN+rVV10": 0.92, "rev-vdW-DF2": 0.69, "RPBE": 1.23}, {"member": "bare Co(0001)", "note": "Its own record lists a doubt.", "r²SCAN+rVV10": 0.44, "rev-vdW-DF2": 0.47, "RPBE": 1.42}, {"member": "bare Cu(111)", "r²SCAN+rVV10": 0.78, "rev-vdW-DF2": 0.82, "RPBE": 1.72}, {"member": "bare Ge(100), with buckled dimers (p(2×2))", "r²SCAN+rVV10": 0.43, "HSE06-D3(BJ)": 0.44, "rev-vdW-DF2": 0.41, "RPBE": 0.93}, {"member": "bare Ir(111)", "r²SCAN+rVV10": 0.01, "rev-vdW-DF2": 0.01, "RPBE": 0.8}, {"member": "bare Mo(110)", "note": "Its own record lists a doubt.", "r²SCAN+rVV10": 0.06, "rev-vdW-DF2": 0.05, "RPBE": 0.66}, {"member": "bare Pt(111)", "note": "Its own record lists a doubt.", "r²SCAN+rVV10": 0.02, "rev-vdW-DF2": 0.02, "RPBE": 1.21}, {"member": "bare Rh(111)", "note": "Its own record lists a doubt.", "r²SCAN+rVV10": 0.29, "rev-vdW-DF2": 0.3, "RPBE": 1.27}, {"member": "bare Ru(0001)", "note": "Its own record lists a doubt.", "r²SCAN+rVV10": 0.24, "rev-vdW-DF2": 0.22, "RPBE": 1.15}, {"member": "bare Ta(110)", "note": "Its own record lists a doubt.", "r²SCAN+rVV10": 0.11, "rev-vdW-DF2": 0.07, "RPBE": 0.67}, {"member": "bare TiN(100)", "r²SCAN+rVV10": 0.25, "rev-vdW-DF2": 0.14, "RPBE": 0.14}, {"member": "bare W(110)", "note": "No saddle was found. Its own record lists a doubt.", "r²SCAN+rVV10": 0.0}, {"member": "bare cubic TaN(100), distorted", "note": "No path was found."}, {"member": "bare monoclinic HfO₂(-111)", "note": "No saddle was found, and the barrier is unknown."}], "agreement": {"margin": 0.03, "rev-vdW-DF2 against r²SCAN+rVV10": {"on_each_member's_sign": {"agree": 9, "disagree": 0, "too_close_to_tell": 2}, "on_each_pair's_order": {"agree": 49, "disagree": 1, "too_close_to_tell": 5}, "mean_difference": -0.0318, "mean_absolute_difference_as_percent_of_the_mean_size": 14.4, "mean_absolute_difference_in_changes_between_members_as_percent_of_their_mean_size": 22.5}, "RPBE against r²SCAN+rVV10": {"on_each_member's_sign": {"agree": 9, "disagree": 0, "too_close_to_tell": 2}, "on_each_pair's_order": {"agree": 35, "disagree": 15, "too_close_to_tell": 5}, "mean_difference": 0.695, "mean_absolute_difference_as_percent_of_the_mean_size": 221.7, "mean_absolute_difference_in_changes_between_members_as_percent_of_their_mean_size": 124.1}}}, {"quantity": "the saddle's energy from the gas, in eV", "methods_and_checks": [{"for": ["bare Al(111)", "bare Cu(111)", "bare Ir(111)", "bare Mo(110)", "bare Pt(111)", "bare Rh(111)", "bare Ru(0001)", "bare Ta(110)", "bare TiN(100)", "bare W(110)", "bare cubic TaN(100), distorted"], "about": "Plane-wave PAW DFT on slabs in the DFT code, with no zero-point terms. A learned potential proposed the structures, r²SCAN+rVV10 converged them, and any other method is a single point on those. This sort of step missed our check against measurements. Against 10 barriers from the gas to the dissociation of H₂, CH₄ and NH₃ on elemental metals, derived from experiments, r²SCAN+rVV10 was off by 0.34 eV on average (55% of their mean size), and too low in 9. Of 24 differences over 0.3 eV between those cases, r²SCAN+rVV10 had the right sign in 24, and was off by 0.26 eV (35%) on average. Most of the references are for a rigid face, where ours relaxes. That of H₂ on Ru is on the way in from the gas, where ours is a later saddle. No precursor was checked. RPBE has no dispersion term, so can put a state that dispersion binds, as it does a large adsorbed molecule, far too high. The methods' agreement is therefore also counted without it."}, {"for": ["bare Co(0001)"], "about": "Plane-wave PAW DFT on slabs in the DFT code, with no zero-point terms. A learned potential proposed the structures, r²SCAN+rVV10 converged them, and any other method is a single point on those. This sort of step missed our check against measurements. Against 10 barriers from the gas to the dissociation of H₂, CH₄ and NH₃ on elemental metals, derived from experiments, r²SCAN+rVV10 was off by 0.34 eV on average (55% of their mean size), and too low in 9. Of 24 differences over 0.3 eV between those cases, r²SCAN+rVV10 had the right sign in 24, and was off by 0.26 eV (35%) on average. Most of the references are for a rigid face, where ours relaxes. That of H₂ on Ru is on the way in from the gas, where ours is a later saddle. No precursor was checked. The methods' agreement is therefore also counted without them."}, {"for": ["bare Ge(100), with buckled dimers (p(2×2))", "bare monoclinic HfO₂(-111)"], "about": "Plane-wave PAW DFT on slabs in the DFT code, with no zero-point terms. A learned potential proposed the structures, r²SCAN+rVV10 converged them, and any other method is a single point on those. This sort of step missed our check against measurements. Against 2 measured activation energies of water's and methanol's sticking on Si(001), with zero-point terms added, r²SCAN+rVV10 was off by 0.45 eV on average (123% of their mean size), and too low in each. On the same structures the error was 0.27 eV (74%) in HSE06-D3(BJ), 0.33 eV (92%) in rev-vdW-DF2, 0.15 eV (40%) in RPBE. An apparent activation energy of sticking is only a rough measure of the saddle's energy from the gas. No precursor was checked. RPBE has no dispersion term, so can put a state that dispersion binds, as it does a large adsorbed molecule, far too high. The methods' agreement is therefore also counted without it."}], "members": [{"member": "bare Al(111)", "r²SCAN+rVV10": 0.56, "rev-vdW-DF2": 0.32, "RPBE": 1.23}, {"member": "bare Co(0001)", "note": "Its own record lists a doubt.", "r²SCAN+rVV10": -0.1, "rev-vdW-DF2": 0.06, "RPBE": 1.42}, {"member": "bare Cu(111)", "r²SCAN+rVV10": 0.29, "rev-vdW-DF2": 0.47, "RPBE": 1.72}, {"member": "bare Ge(100), with buckled dimers (p(2×2))", "r²SCAN+rVV10": 0.0, "HSE06-D3(BJ)": -0.2, "rev-vdW-DF2": 0.02, "RPBE": 0.93}, {"member": "bare Ir(111)", "r²SCAN+rVV10": -1.07, "rev-vdW-DF2": -0.83, "RPBE": 0.8}, {"member": "bare Mo(110)", "note": "Its own record lists a doubt.", "r²SCAN+rVV10": -0.71, "rev-vdW-DF2": -0.6, "RPBE": 0.66}, {"member": "bare Pt(111)", "note": "Its own record lists a doubt.", "r²SCAN+rVV10": -0.64, "rev-vdW-DF2": -0.39, "RPBE": 1.2}, {"member": "bare Rh(111)", "note": "Its own record lists a doubt.", "r²SCAN+rVV10": -0.49, "rev-vdW-DF2": -0.21, "RPBE": 1.27}, {"member": "bare Ru(0001)", "note": "Its own record lists a doubt.", "r²SCAN+rVV10": -0.57, "rev-vdW-DF2": -0.33, "RPBE": 1.15}, {"member": "bare Ta(110)", "note": "Its own record lists a doubt.", "r²SCAN+rVV10": -0.4, "rev-vdW-DF2": -0.28, "RPBE": 0.67}, {"member": "bare TiN(100)", "r²SCAN+rVV10": -1.93, "rev-vdW-DF2": -1.77, "RPBE": -0.1}, {"member": "bare W(110)", "note": "A path with no barrier was found."}, {"member": "bare cubic TaN(100), distorted", "note": "No path was found."}, {"member": "bare monoclinic HfO₂(-111)", "note": "No saddle was found, and the barrier is unknown."}], "agreement": {"margin": 0.03, "rev-vdW-DF2 against r²SCAN+rVV10": {"on_each_member's_sign": {"agree": 9, "disagree": 1, "too_close_to_tell": 1}, "on_each_pair's_order": {"agree": 52, "disagree": 3}, "mean_difference": 0.138, "mean_absolute_difference_as_percent_of_the_mean_size": 29.6, "mean_absolute_difference_in_changes_between_members_as_percent_of_their_mean_size": 19.6}, "RPBE against r²SCAN+rVV10": {"on_each_member's_sign": {"agree": 3, "disagree": 7, "too_close_to_tell": 1}, "on_each_pair's_order": {"agree": 40, "disagree": 13, "too_close_to_tell": 2}, "mean_difference": 1.46, "mean_absolute_difference_as_percent_of_the_mean_size": 236.8, "mean_absolute_difference_in_changes_between_members_as_percent_of_their_mean_size": 61.1}}}, {"quantity": "the adsorption energy, in eV", "methods_and_checks": [{"for": ["bare Al(111)", "bare Cu(111)", "bare Ir(111)", "bare Mo(110)", "bare Pt(111)", "bare Rh(111)", "bare Ru(0001)", "bare Ta(110)", "bare TiN(100)", "bare W(110)", "bare cubic TaN(100), distorted"], "about": "Plane-wave PAW DFT on slabs in the DFT code, with no zero-point terms. A learned potential proposed the structures, r²SCAN+rVV10 converged them, and any other method is a single point on those. This sort of step missed our check against measurements. Against 10 barriers from the gas to the dissociation of H₂, CH₄ and NH₃ on elemental metals, derived from experiments, r²SCAN+rVV10 was off by 0.34 eV on average (55% of their mean size), and too low in 9. Of 24 differences over 0.3 eV between those cases, r²SCAN+rVV10 had the right sign in 24, and was off by 0.26 eV (35%) on average. Most of the references are for a rigid face, where ours relaxes. That of H₂ on Ru is on the way in from the gas, where ours is a later saddle. No precursor was checked. RPBE has no dispersion term, so can put a state that dispersion binds, as it does a large adsorbed molecule, far too high. The methods' agreement is therefore also counted without it."}, {"for": ["bare Co(0001)"], "about": "Plane-wave PAW DFT on slabs in the DFT code, with no zero-point terms. A learned potential proposed the structures, r²SCAN+rVV10 converged them, and any other method is a single point on those. This sort of step missed our check against measurements. Against 10 barriers from the gas to the dissociation of H₂, CH₄ and NH₃ on elemental metals, derived from experiments, r²SCAN+rVV10 was off by 0.34 eV on average (55% of their mean size), and too low in 9. Of 24 differences over 0.3 eV between those cases, r²SCAN+rVV10 had the right sign in 24, and was off by 0.26 eV (35%) on average. Most of the references are for a rigid face, where ours relaxes. That of H₂ on Ru is on the way in from the gas, where ours is a later saddle. No precursor was checked. The methods' agreement is therefore also counted without them."}, {"for": ["bare Ge(100), with buckled dimers (p(2×2))", "bare monoclinic HfO₂(-111)"], "about": "Plane-wave PAW DFT on slabs in the DFT code, with no zero-point terms. A learned potential proposed the structures, r²SCAN+rVV10 converged them, and any other method is a single point on those. This sort of step missed our check against measurements. Against 2 measured activation energies of water's and methanol's sticking on Si(001), with zero-point terms added, r²SCAN+rVV10 was off by 0.45 eV on average (123% of their mean size), and too low in each. On the same structures the error was 0.27 eV (74%) in HSE06-D3(BJ), 0.33 eV (92%) in rev-vdW-DF2, 0.15 eV (40%) in RPBE. An apparent activation energy of sticking is only a rough measure of the saddle's energy from the gas. No precursor was checked. RPBE has no dispersion term, so can put a state that dispersion binds, as it does a large adsorbed molecule, far too high. The methods' agreement is therefore also counted without it."}], "members": [{"member": "bare Al(111)", "r²SCAN+rVV10": -0.36, "rev-vdW-DF2": -0.37, "RPBE": 0.17}, {"member": "bare Co(0001)", "note": "Its own record lists a doubt.", "r²SCAN+rVV10": -0.54, "rev-vdW-DF2": -0.41, "RPBE": 0.43}, {"member": "bare Cu(111)", "r²SCAN+rVV10": -0.48, "rev-vdW-DF2": -0.35, "RPBE": 0.35}, {"member": "bare Ge(100), with buckled dimers (p(2×2))", "r²SCAN+rVV10": -0.44, "HSE06-D3(BJ)": -0.63, "rev-vdW-DF2": -0.39, "RPBE": 0.32}, {"member": "bare Ir(111)", "r²SCAN+rVV10": -1.07, "rev-vdW-DF2": -0.84, "RPBE": 0.79}, {"member": "bare Mo(110)", "note": "Its own record lists a doubt.", "r²SCAN+rVV10": -0.77, "rev-vdW-DF2": -0.65, "RPBE": 0.54}, {"member": "bare Pt(111)", "note": "Its own record lists a doubt.", "r²SCAN+rVV10": -0.67, "rev-vdW-DF2": -0.41, "RPBE": 1.21}, {"member": "bare Rh(111)", "note": "Its own record lists a doubt.", "r²SCAN+rVV10": -0.78, "rev-vdW-DF2": -0.51, "RPBE": 0.69}, {"member": "bare Ru(0001)", "note": "Its own record lists a doubt.", "r²SCAN+rVV10": -0.81, "rev-vdW-DF2": -0.55, "RPBE": 0.81}, {"member": "bare Ta(110)", "note": "Its own record lists a doubt.", "r²SCAN+rVV10": -0.51, "rev-vdW-DF2": -0.35, "RPBE": 0.64}, {"member": "bare TiN(100)", "r²SCAN+rVV10": -2.17, "rev-vdW-DF2": -1.91, "RPBE": -0.25}, {"member": "bare W(110)", "note": "Its own record lists a doubt.", "r²SCAN+rVV10": -0.73, "rev-vdW-DF2": -0.56, "RPBE": 0.65}, {"member": "bare cubic TaN(100), distorted", "note": "Its value was withheld."}, {"member": "bare monoclinic HfO₂(-111)", "note": "Its own record lists a doubt.", "r²SCAN+rVV10": -1.8, "HSE06-D3(BJ)": -2.06, "rev-vdW-DF2": -1.46, "RPBE": -0.02, "ωB97M-V": -1.92}], "agreement": {"margin": 0.03, "rev-vdW-DF2 against r²SCAN+rVV10": {"on_each_member's_sign": {"agree": 13, "disagree": 0}, "on_each_pair's_order": {"agree": 63, "disagree": 4, "too_close_to_tell": 11}, "mean_difference": 0.182, "mean_absolute_difference_as_percent_of_the_mean_size": 21.5, "mean_absolute_difference_in_changes_between_members_as_percent_of_their_mean_size": 20.8}, "HSE06-D3(BJ) against r²SCAN+rVV10": {"on_each_member's_sign": {"agree": 2, "disagree": 0}, "on_each_pair's_order": {"agree": 1, "disagree": 0}, "mean_difference": -0.225, "mean_absolute_difference_as_percent_of_the_mean_size": 20.1, "mean_absolute_difference_in_changes_between_members_as_percent_of_their_mean_size": 5.1}, "RPBE against r²SCAN+rVV10": {"on_each_member's_sign": {"agree": 1, "disagree": 11, "too_close_to_tell": 1}, "on_each_pair's_order": {"agree": 30, "disagree": 41, "too_close_to_tell": 7}, "mean_difference": 1.34, "mean_absolute_difference_as_percent_of_the_mean_size": 156.9, "mean_absolute_difference_in_changes_between_members_as_percent_of_their_mean_size": 100.4}}}, {"quantity": "the reaction energy, in eV", "methods_and_checks": [{"for": ["bare Al(111)", "bare Cu(111)", "bare Ir(111)", "bare Mo(110)", "bare Pt(111)", "bare Rh(111)", "bare Ru(0001)", "bare Ta(110)", "bare TiN(100)", "bare W(110)", "bare cubic TaN(100), distorted"], "about": "Plane-wave PAW DFT on slabs in the DFT code, with no zero-point terms. A learned potential proposed the structures, r²SCAN+rVV10 converged them, and any other method is a single point on those. This sort of step missed our check against measurements. Against 10 barriers from the gas to the dissociation of H₂, CH₄ and NH₃ on elemental metals, derived from experiments, r²SCAN+rVV10 was off by 0.34 eV on average (55% of their mean size), and too low in 9. Of 24 differences over 0.3 eV between those cases, r²SCAN+rVV10 had the right sign in 24, and was off by 0.26 eV (35%) on average. Most of the references are for a rigid face, where ours relaxes. That of H₂ on Ru is on the way in from the gas, where ours is a later saddle. No precursor was checked. RPBE has no dispersion term, so can put a state that dispersion binds, as it does a large adsorbed molecule, far too high. The methods' agreement is therefore also counted without it."}, {"for": ["bare Co(0001)"], "about": "Plane-wave PAW DFT on slabs in the DFT code, with no zero-point terms. A learned potential proposed the structures, r²SCAN+rVV10 converged them, and any other method is a single point on those. This sort of step missed our check against measurements. Against 10 barriers from the gas to the dissociation of H₂, CH₄ and NH₃ on elemental metals, derived from experiments, r²SCAN+rVV10 was off by 0.34 eV on average (55% of their mean size), and too low in 9. Of 24 differences over 0.3 eV between those cases, r²SCAN+rVV10 had the right sign in 24, and was off by 0.26 eV (35%) on average. Most of the references are for a rigid face, where ours relaxes. That of H₂ on Ru is on the way in from the gas, where ours is a later saddle. No precursor was checked. The methods' agreement is therefore also counted without them."}, {"for": ["bare Ge(100), with buckled dimers (p(2×2))", "bare monoclinic HfO₂(-111)"], "about": "Plane-wave PAW DFT on slabs in the DFT code, with no zero-point terms. A learned potential proposed the structures, r²SCAN+rVV10 converged them, and any other method is a single point on those. This sort of step missed our check against measurements. Against 2 measured activation energies of water's and methanol's sticking on Si(001), with zero-point terms added, r²SCAN+rVV10 was off by 0.45 eV on average (123% of their mean size), and too low in each. On the same structures the error was 0.27 eV (74%) in HSE06-D3(BJ), 0.33 eV (92%) in rev-vdW-DF2, 0.15 eV (40%) in RPBE. An apparent activation energy of sticking is only a rough measure of the saddle's energy from the gas. No precursor was checked. RPBE has no dispersion term, so can put a state that dispersion binds, as it does a large adsorbed molecule, far too high. The methods' agreement is therefore also counted without it."}], "members": [{"member": "bare Al(111)", "r²SCAN+rVV10": -1.06, "rev-vdW-DF2": -1.23, "RPBE": -0.31}, {"member": "bare Co(0001)", "note": "Its own record lists a doubt.", "r²SCAN+rVV10": -2.43, "rev-vdW-DF2": -2.13, "RPBE": -0.57}, {"member": "bare Cu(111)", "r²SCAN+rVV10": -1.48, "rev-vdW-DF2": -1.03, "RPBE": 0.32}, {"member": "bare Ge(100), with buckled dimers (p(2×2))", "r²SCAN+rVV10": -1.75, "HSE06-D3(BJ)": -2.0, "rev-vdW-DF2": -1.49, "RPBE": -0.74}, {"member": "bare Ir(111)", "r²SCAN+rVV10": -2.13, "rev-vdW-DF2": -1.72, "RPBE": -0.17}, {"member": "bare Mo(110)", "note": "Its own record lists a doubt.", "r²SCAN+rVV10": -3.75, "rev-vdW-DF2": -3.54, "RPBE": -2.01}, {"member": "bare Pt(111)", "note": "Its own record lists a doubt.", "r²SCAN+rVV10": -1.83, "rev-vdW-DF2": -1.39, "RPBE": 0.14}, {"member": "bare Rh(111)", "note": "Its own record lists a doubt.", "r²SCAN+rVV10": -2.78, "rev-vdW-DF2": -2.35, "RPBE": -0.68}, {"member": "bare Ru(0001)", "note": "Its own record lists a doubt.", "r²SCAN+rVV10": -3.4, "rev-vdW-DF2": -3.01, "RPBE": -1.35}, {"member": "bare Ta(110)", "note": "Other bonds changed too, so its value isn't this step's."}, {"member": "bare TiN(100)", "r²SCAN+rVV10": -2.69, "rev-vdW-DF2": -2.38, "RPBE": -1.24}, {"member": "bare W(110)", "note": "Its own record lists a doubt.", "r²SCAN+rVV10": -3.55, "rev-vdW-DF2": -3.25, "RPBE": -1.78}, {"member": "bare cubic TaN(100), distorted", "note": "Its own record lists a doubt. In its adsorbed state a bond of the gas is already over 20% longer.", "r²SCAN+rVV10": -3.93, "rev-vdW-DF2": -3.61, "RPBE": -2.15}, {"member": "bare monoclinic HfO₂(-111)", "note": "Its own record lists a doubt.", "r²SCAN+rVV10": -2.86, "HSE06-D3(BJ)": -3.06, "rev-vdW-DF2": -2.43, "RPBE": -0.97, "ωB97M-V": -3.05}], "agreement": {"margin": 0.03, "rev-vdW-DF2 against r²SCAN+rVV10": {"on_each_member's_sign": {"agree": 13, "disagree": 0}, "on_each_pair's_order": {"agree": 75, "disagree": 2, "too_close_to_tell": 1}, "mean_difference": 0.314, "mean_absolute_difference_as_percent_of_the_mean_size": 13.1, "mean_absolute_difference_in_changes_between_members_as_percent_of_their_mean_size": 14.8}, "HSE06-D3(BJ) against r²SCAN+rVV10": {"on_each_member's_sign": {"agree": 2, "disagree": 0}, "on_each_pair's_order": {"agree": 1, "disagree": 0}, "mean_difference": -0.225, "mean_absolute_difference_as_percent_of_the_mean_size": 9.8, "mean_absolute_difference_in_changes_between_members_as_percent_of_their_mean_size": 4.5}, "RPBE against r²SCAN+rVV10": {"on_each_member's_sign": {"agree": 11, "disagree": 2}, "on_each_pair's_order": {"agree": 69, "disagree": 9}, "mean_difference": 1.7, "mean_absolute_difference_as_percent_of_the_mean_size": 65.8, "mean_absolute_difference_in_changes_between_members_as_percent_of_their_mean_size": 38.7}}}]}